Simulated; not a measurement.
{"formula": "Ag2Ta4O11", "space_group": "R-3c", "property": "point defect", "of": {"defect": "interstitial O"}, "method": {"name": "HSE06 supercell at one k-point, with the atoms held where r²SCAN left them after a search in PBEsol, and corrected for its size", "program": "VASP 6.6.1, with our DFT code for the band gap and the permittivities, and pydefect 0.10.1 for the correction"}, "notes": ["Charges from +2 to −2 were calculated, in a supercell of 102 atoms whose images lie 10.8 Å apart. There, at one mean-value k-point, away from Γ, VASP relaxed 16 defect structures with PBEsol, and then, with r²SCAN, the best at each charge that the defect held. A relaxation stops, often at its first step in the second functional, once it is predicted to gain under 4 meV more in the first or 8 meV in the second, and that gain is counted. One that runs out of steps may have up to 50 meV left. The size correction (after Kumagai and Oba) uses a static permittivity of 59 to 107 by axis.", "Each charge's spin was chosen at a k-point that splits degenerate levels, and in PBEsol unless another came close there, so a higher one may be the true one. Only its likeliest places were calculated, so a lower one may have been missed. Only the nearest neighbours are listed, so longer bonds may be left out.", "In such a compound of Ta, HSE06's gap may be too wide as well as too narrow, and the levels' depths err with it.", "The remaining notes are on the crystal's structure and ground state.", "r²SCAN puts Cu's and Ag's filled d levels too high, so such a compound's gap is typically 0.8 to 1.5 eV too narrow, and can close."], "caution": "Some of these results are doubtful; see the notes after them.", "structure": {"cell": {"a": 6.213, "c": 36.957}, "sites": [["Ag", "12c", 0, 0, 0.1707], ["Ta", "6b", 0, 0, 0], ["Ta", "18e", 0.3635, 0, 0.25], ["O", "12c", 0, 0, 0.0932], ["O", "18e", 0.752, 0, 0.25], ["O", "36f", 0.0347, 0.2768, 0.531]], "relaxed_in": "r²SCAN", "starting_structure": "a calculated one from the Materials Project"}, "values": {"host_band_gap_eV": 4.13, "stable_charges": [2, 1, 0, -2], "transition_levels": [{"charges": "+2/+1", "above_valence_band_eV": 0.44, "below_conduction_band_eV": 3.68}, {"charges": "+1/0", "above_valence_band_eV": 1.12, "below_conduction_band_eV": 3.01}, {"charges": "0/-2", "above_valence_band_eV": 1.63, "below_conduction_band_eV": 2.5}]}, "ground_state": {"method": "r²SCAN", "program": "our DFT code", "energy_above_hull_meV_per_atom": 0, "magnetic_order": "none"}, "notes_on_the_results": {"notes": ["VASP then ran HSE06 on six of the defect's structures and on the perfect cell, with the atoms held. Those are the states that were stable in r²SCAN or might become so, and the hybrid hasn't tested any other charge. The valence-band top is the perfect cell's highest level, moved by r²SCAN's step from its k-point to the true top, and the gap of 4.1 eV is HSE06's by our DFT code. These values leave out spin–orbit coupling, which narrows the ground state's gap by 0.04 eV.", "As the Fermi level rises through the gap, the defect's charge goes from +2 to +1, then 0, then −2. (+2/+1) lies 0.44 eV above the valence-band top and 3.68 eV below the conduction-band bottom. (+1/0) lies 1.12 eV above the valence-band top and 3.01 eV below the conduction-band bottom. (0/−2) lies 1.63 eV above the valence-band top and 2.50 eV below the conduction-band bottom. It takes more than one electron at once (negative U), and there the charge −1 lies 0.48 eV higher.", "Counting from the valence-band top, the study from r²SCAN's energies, in the same gap, has (+2/+1) at 0.97 eV; (+1/0) at 1.43 eV; (0/−2) at 1.47 eV.", "At a charge of −2, it has 2 Ta at 2.01 Å, 1 Ag at 2.23 Å and 2 O at 2.31 to 2.43 Å, and one O atom has moved 1.3 Å away from it. At a charge of 0, it has 1 O at 1.48 Å. At a charge of +1, with one unpaired electron and 74% of the atoms' spin on one O and two Ag, it has 1 O at 1.42 Å. At a charge of +2, it has 1 O at 1.40 Å.", "At a charge of +2, HSE06 leaves a force of 2.0 eV/Å, net of any in the perfect cell, on an atom, so that state might gain up to some tenths of an eV by relaxing."], "on_the_method": {"known_error": "This sort of defect wasn't checked systematically, but donors' levels deeper than 0.1 eV were 0.3 eV from measured ones on average, and anion vacancies' 0.5 eV."}}, "run_times": {"this_property": ["Our DFT code, r²SCAN single point (34 atoms, 32 k-points): 22 s on 4 vCPUs (Intel Xeon Platinum 8259CL).", "Our DFT code, HSE06 single point with band energies (34 atoms, 32 k-points, bands at 2 k-points): 96 s on 16 vCPUs (AMD EPYC).", "Our DFT code, r²SCAN single point with band energies (34 atoms, 50 k-points, bands at 4 k-points): 31 s on 4 vCPUs (Intel Xeon Platinum 8124M).", "Our DFT code, r²SCAN DFPT Γ-point phonons, permittivity and Born charges with their ground state (34 atoms, 49 k-points, further k-points of its own for the field's response): 2.8 min on 16 vCPUs (AMD EPYC).", "pydefect, finite-size charge corrections, 29 runs: 2 to 4 s each on 4 vCPUs, summing to 68 s.", "Its runs, timed or not, include those on the perfect crystal, and the semilocal search for the defect's structures."]}}